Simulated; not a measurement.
{"formula": "Y2Ni3IrAs4", "space_group": "P-4m2", "property": "magnetic moments under pressure", "method": {"name": "r²SCAN, from cells of slightly less and more volume with the shape and atoms relaxed, at 0 K", "program": "dft", "known_error": "In our tests of r²SCAN on three strongly magnetic metals, the net moment's fall with pressure was within 12% of the measured one in two of them, but three times too small in YFe₂, and in 29 crystals whose d ln m/d ln V was 1 or more, another meta-GGA found no magnetic order in half, and typically differed by a factor of two in the rest."}, "notes": ["The values leave out spin–orbit coupling."], "caution": "Some of these results are doubtful; see the notes after them.", "structure": {"cell": {"a": 4.169, "c": 9.425}, "sites": [["Y", "2g", 0, 0.5, 0.2538], ["Ni", "1a", 0, 0, 0], ["Ni", "2g", 0, 0.5, 0.6171], ["Ir", "1b", 0.5, 0.5, 0], ["As", "1c", 0.5, 0.5, 0.5], ["As", "1d", 0, 0, 0.5], ["As", "2g", 0, 0.5, 0.8609]], "relaxed_in": "r²SCAN", "starting_structure": "a calculated one from the Alexandria database"}, "values": {"log_moment_slope_with_log_volume": null, "hydrostatic_bulk_modulus_GPa": null}, "ground_state": {"method": "r²SCAN", "program": "dft", "energy_above_hull_meV_per_atom": 98, "magnetic_order": "antiferromagnetic", "kind_of_order_is_decided_in_this_method": false}, "notes_on_the_results": {"notes": ["Under pressure the cell's shape doesn't follow smoothly, so the numbers that follow may be far off, and don't count as results. With 2% less and more volume (steps of 0.02 in ln V), and the shape and atoms relaxed, in the same magnetic order, the pressure changes by +3.06 and −2.84 GPa, which is a bulk modulus of 147 GPa. Each 1% of volume changes a by 0.50% and c by 0.00%. The integral of the spin density's size, which is 0.05 μB per atom, changes by +14.07% when squeezed and by −5.42% when stretched. Those make no single slope, as where the spin state changes. The squeezed side alone gives a d ln m/d ln V of −7.03 and the stretched side −2.71, and neither counts as a result.", "The remaining notes are on the crystal's structure and ground state.", "The magnetic order is undecided, since the lowest states are too close to rank with confidence. DFT often gives a metal weak moments that the real one lacks, so this one's may not be real."]}, "run_times": {"this_property": ["r²SCAN relaxation in a fixed cell, 7 runs (20 atoms, 288 k-points, spin-polarised): from 44 s (2 steps) to 1.9 min (4 steps) on 16 vCPUs (AMD EPYC), summing to 8.1 min."]}}